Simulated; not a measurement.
{"formula": "Y6Ge2PSe3", "space_group": "C2/m", "property": "optical response and colour of a metal", "method": {"name": "r²SCAN", "program": "dft", "known_error": "In our tests on 21 metals, its reflectance near 633 nm missed the measured one by 4 percentage points in the median, but by 19 to 28 in copper, TiN and AuAl₂, and in an earlier test by 38 in VN."}, "notes": ["The spectrum is that of independent particles, without local fields or spin–orbit coupling. The free electrons' damping isn't calculated, but taken as 0.1 eV. The transitions between bands are smeared by 0.1 eV, and their lifetimes, which would smooth peaks and dips, are left out.", "A reflectance is a flat surface's at normal incidence, and the colour is that of its mirror reflection in daylight. They and ε are means over polarisations. The film is free-standing and has that mean ε, and the sunlight is AM1.5G. The sphere is far smaller than the wavelength, and a value for a range is a mean over photon energy.", "The lowest plasmon is taken as the first energy at which ε₁ rises through zero with an ε₂ under 2, or under 5 if that zero is sharp. The strongest peak of energy loss can lie far higher. Over 8 eV ε₁ often grazes zero, so the plasmon can be many eV wide, and another zero could have counted. Its energy hasn't been tested against measurement."], "values": {"unscreened_plasma_energy_of_free_electrons_eV": 3.21, "least_unscreened_plasma_energy_over_polarisations_eV": 3.02, "polarisation_of_plasmon_and_onset": "none, as they are those of the mean ε", "lowest_plasmon_eV": 16.14, "interband_onset_eV": null, "reflectance_percent": {"450 nm": 31, "550 nm": 32, "633 nm": 35, "650 nm": 35}, "permittivity_at_633_nm": {"ε1": 5.6, "ε2": 9.1}, "interband_ε2": {"0.5 eV": 1.4, "0.75 eV": 1.5, "1 eV": 2.8, "1.25 eV": 6.6, "1.5 eV": 9.5, "2 eV": 8.8, "3 eV": 7.8, "5 eV": 7.5}, "colour_CIELAB": {"L*": 64, "a*": 2, "b*": 3, "C*": 3}, "sunlight_absorbed_by_an_opaque_piece_percent": 64, "daylight_through_a_10_nm_film_percent": 46, "width_of_hyperbolic_range_eV": 0.0, "absorption_of_a_small_sphere_in_water_um2_per_um3": {"400 to 700 nm": 14, "700 to 1350 nm": 5.7}, "mean_interband_ε2_from_800_to_2500_nm": 4.3}, "structure": {"cell": {"a": 17.952, "b": 4.1, "c": 8.236, "beta": 103.63}, "sites": [["Y", "4i", 0.1623, 0, 0.091], ["Y", "4i", 0.1696, 0, 0.5751], ["Y", "4i", 0.4958, 0, 0.7607], ["Ge", "4i", 0.334, 0, 0.6686], ["P", "2a", 0, 0, 0], ["Se", "2c", 0, 0, 0.5], ["Se", "4i", 0.3344, 0, 0.166]], "relaxed_in": "r²SCAN", "starting_structure": "a calculated one from the Alexandria database"}, "ground_state": {"method": "r²SCAN", "program": "dft", "energy_above_hull_meV_per_atom": 1, "magnetic_order": "none"}, "notes_on_the_results": {"notes": ["The free electrons' plasma energy is 3.21 eV (3.3 along b, 3.3 at 43° from c and 3.0 at 30° from a). The mean ε₁ first rises through zero at 0.84 eV, but with an ε₂ of 3.6 that is too damped to count as a plasmon. With such a loss a zero counts only if its width is under a fifth of its energy, and this one's width is 0.18 eV, which depends on the assumed damping. The lowest zero that is sharp, or has little loss, is the plasmon at 16.14 eV.", "Up to 8 eV, the mean ε₂ of the transitions between bands has local peaks of 9.9 at 1.7 eV and 8.3 at 5.6 eV. It is already over 1 at 0.3 eV, the lowest energy that is looked at, so no onset is given. A clear window, in which it stays under 1 just above the plasmon, is looked for only where the plasmon lies under 5 eV.", "At 633 nm, depending on the polarisation, the reflectance runs from 34 to 36%, a contrast of 2 points.", "Between 0.5 and 5 eV, a small sphere of it in water absorbs with its most prominent peak at 0.78 eV, where its cross-section for each volume is 23 μm² per μm³ and ε is −2.8 + 2.5i for the polarisation that absorbs most. By 5 eV that cross-section has risen further, to 41. The sphere's plasmon needs ε₁ near −3.5 and a small ε₂.", "From 6.11 eV to 7.08 eV, ε₁ is negative for one polarisation and positive for another. But to count as hyperbolic it has to be larger in size than ε₂ in both, and no such range is 0.05 eV wide. Within that stretch it comes nearest at 6.61 eV, where ε is −1.2 + 7.6i at 50° from c and 1.1 + 7.2i at 37° from a."]}, "run_times": {"this_property": ["r²SCAN single point with independent-particle optics (12 atoms, 240 k-points, 120-point k-mesh for the optics, 187 bands, k·p interpolation between the k-points): 61 s on 16 vCPUs (AMD EPYC)."]}}